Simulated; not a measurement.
{"material": "amorphous Zr₇₃Al₂₇", "nominal_atomic_percent": {"Al": 27.0, "Zr": 73.0}, "how_its_cells_were_made": "The learned potential PET-MAD-S 1.6 cooled 6 melts of about 100 atoms (starting temperature 2000 to 2500 K) at 22 to 81 K/ps, with its pressure corrected to DFT's, to 45% of their starting temperature, and then to 300 K in a few ps. VASP, in r²SCAN at one k-point, without spin, then relaxed each glass's atoms and volume at 0 K. So fast a quench leaves more disorder than a real glass has, and the composition may really crystallise or unmix.", "cell": "Number 4 of 6. One cell's values scatter about the glass's.", "atoms_in_the_cell": {"Al": 28, "Zr": 75}, "structure": {"method": "A learned potential's quench, relaxed in r²SCAN by VASP.", "cubic_cell_side_angstrom": 13.023, "positions_angstrom": {"Al": [[8.64, 11.65, 8.42], [6.08, 9.43, 4.15], [5.83, 3.9, 5.99], [0.36, 5.96, 7.07], [5.35, 5.84, 8.05], [11.17, 12.15, 4.15], [11.61, 1.94, 7.92], [3.19, 2.65, 10.86], [4.49, 7.7, 11.36], [12.66, 4.87, 11.55], [5.51, 1.71, 1.97], [3.04, 0.55, 7.06], [4.95, 11.04, 8.05], [2.72, 11.23, 1.39], [9.24, 11.41, 11.29], [11.01, 3.99, 3.03], [8.71, 8.32, 4.65], [1.0, 11.53, 9.07], [11.27, 7.46, 8.44], [4.47, 7.15, 3.78], [7.12, 6.62, 2.89], [4.02, 0.61, 12.72], [2.28, 3.88, 3.48], [0.38, 7.09, 10.24], [7.89, 0.62, 2.2], [9.06, 2.68, 6.75], [12.47, 10.15, 0.32], [6.39, 3.46, 13.0]], "Zr": [[1.87, 7.7, 5.31], [10.36, 6.55, 10.95], [12.5, 7.2, 0.17], [9.07, 9.1, 9.53], [2.93, 9.58, 9.7], [3.95, 3.09, 8.17], [11.35, 7.37, 5.58], [1.09, 4.21, 9.28], [11.31, 12.27, 9.05], [9.86, 1.61, 3.89], [6.86, 12.0, 0.13], [12.09, 9.62, 10.59], [9.82, 0.05, 6.44], [10.48, 4.45, 0.28], [6.59, 11.69, 10.19], [8.57, 4.9, 4.99], [8.51, 3.87, 11.1], [4.74, 8.92, 1.41], [0.02, 12.93, 6.44], [7.31, 9.92, 6.75], [8.95, 1.31, 9.39], [0.08, 12.19, 2.11], [3.27, 5.24, 5.86], [11.37, 1.65, 1.21], [8.78, 1.21, 12.53], [6.04, 1.78, 10.57], [12.96, 1.97, 3.9], [11.7, 12.66, 12.06], [6.01, 8.5, 9.06], [7.17, 3.78, 8.44], [10.08, 6.64, 2.51], [3.57, 3.54, 0.63], [8.28, 11.49, 4.16], [4.44, 8.55, 6.6], [0.12, 5.73, 3.96], [7.92, 9.27, 1.88], [7.07, 9.12, 11.95], [0.09, 10.11, 4.99], [5.03, 4.79, 10.75], [0.96, 2.06, 12.41], [0.36, 9.05, 7.8], [6.46, 6.74, 5.64], [2.06, 8.84, 12.71], [2.17, 12.59, 4.32], [0.65, 8.69, 2.53], [11.43, 4.03, 5.8], [7.37, 6.54, 10.36], [5.34, 4.35, 3.25], [8.61, 6.95, 7.5], [1.33, 2.94, 6.45], [2.39, 1.21, 1.97], [2.35, 5.65, 11.89], [8.19, 3.7, 2.17], [3.67, 12.87, 9.84], [10.82, 9.51, 2.97], [4.33, 10.74, 12.03], [2.48, 10.78, 6.68], [5.25, 12.05, 5.4], [9.97, 8.88, 12.87], [5.3, 11.87, 2.59], [8.05, 6.33, 0.23], [9.92, 11.8, 1.32], [2.84, 6.77, 8.77], [5.12, 6.06, 0.6], [10.46, 10.02, 6.7], [11.35, 2.47, 10.94], [1.51, 11.95, 11.88], [3.22, 9.86, 3.81], [6.33, 0.68, 7.64], [7.07, 1.69, 4.68], [10.61, 4.55, 8.62], [2.45, 6.42, 1.98], [0.4, 4.27, 1.31], [1.03, 1.28, 9.3], [3.99, 2.02, 4.75]]}}, "density": {"method": "The volume that VASP's r²SCAN gave after the learned potential's quench.", "known_error": "Against 31 measured amorphous metals it was 3% high on average, and its root-mean-square error in a change was 9%.", "g_per_cm3": 5.71}, "resistivity": {"method": "Calculated by the Kubo–Greenwood formula, in r²SCAN without spin, by our plane-wave PAW DFT code, at 500 eV on a shifted 3×3×3 mesh. The formula's delta function is broadened to a half-width of 0.1 eV at 1/e of its height. The conductivity is averaged over the axes. The structure is VASP's relaxed one, with no thermal motion, so the temperature enters only by the Fermi function. Spin–orbit coupling, localisation beyond the cell, and a real sample's impurities, voids and surfaces are left out.", "known_error": "It narrowly missed our bar on 93 measured amorphous metals with under 40% of Mn, Fe and Co. It was about 10% low on average, and the root-mean-square error of the logarithm was 26% (32% among films), against 53% for one constant. By a split made afterwards, the 71 that are based on transition metals give 21% against 28%, with 83% of clearly different pairs in the right order, where our bar is 85%. All ten that measure over 300 µΩ cm came out at 0.4 to 0.7 of that. Only one of the 93 held nitrogen, and none was a boride or phosphide of an early transition metal.", "cautions": ["Some of these results are doubtful; see the notes after them."], "at_300_k_microohm_cm": 183.0, "at_other_broadenings_microohm_cm": {"0.05 eV": 190.0, "0.2 eV": 175.0, "0.4 eV": 167.0}, "notes_on_the_results": {"cautions": ["In this cell, the program found no broadening at which the conductivity is level at 300 K.", "Among the checked alloys that were calculated at 100 to 200 µΩ cm, one constant did as well as this method (22%), so a small difference from another such alloy may not be real."]}}, "density_of_states": {"method": "Our sums over the same levels, in r²SCAN without spin, by our plane-wave PAW DFT code, each broadened by exp(−x²/s²) with s = 0.15 eV, and counting both spins.", "known_error": "It wasn't checked against measurements. A measured Sommerfeld coefficient is larger than the bare one, by the electrons' coupling to vibrations and spins.", "at_the_fermi_level_per_ev_and_atom": 0.91}, "run_times": ["r²SCAN ground state and Kubo–Greenwood sums in our DFT code (103 atoms): 251 s on 16 vCPUs (AMD EPYC)."]}